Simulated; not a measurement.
{"formula": "BaRh2P2", "space_group": "I4/mmm", "property": "electron–phonon coupling and superconductivity", "method": {"name": "Harmonic phonons and their coupling to the electrons by linear response in r²SCAN, without spin–orbit coupling, and then the isotropic Eliashberg equations, with an assumed μ* of 0.13, the conventional value (arXiv:cond-mat/9604124), which we take at the phonons' root mean square energy", "program": "dft", "known_error": "In our tests on 39 superconductors it gave 0.3 to 5.5 times the measured transition temperature, and typically 1.3 times, on 20 its λ was typically 1.5 times the value inferred from experiment, and a few metals that hardly superconduct, or don't, got transitions of up to 12 K."}, "notes": ["The mesh of phonons stands for a supercell 11 Å wide. The electrons' smearing of 0.4 eV, with which the phonons were calculated, can hide a weak charge-density wave. For the sums over the Fermi surface, the phonons and their coupling were interpolated onto a much denser mesh.", "Spin fluctuations are left out, and if they are strong here they would lower the transition, or remove it.", "Our own script gets the gap at 0 K, which is Δ and not 2Δ, from the isotropic transition by Mitrović's fit, the coherence length from that gap, and the penetration depth from λ and the plasma energy, as means over directions for a crystal without defects."], "caution": "Some of these results are doubtful; see the notes after them.", "structure": {"cell": {"a": 3.941, "c": 12.772}, "sites": [["Ba", "2a", 0, 0, 0], ["Rh", "4d", 0, 0.5, 0.25], ["P", "4e", 0, 0, 0.3495]], "relaxed_in": "r²SCAN", "starting_structure": "a calculated one from the Materials Project"}, "values": {"electron_phonon_coupling_lambda": 0.54, "lambda_by_the_element_that_moves": {"Ba": 0.13, "Rh": 0.24, "P": 0.17}, "three_lowest_branches_share_of_lambda_percent": 26, "most_strongly_coupled_share_of_the_zone_that_gives_half_of_lambda_percent": 46, "superconducting_temperature_K": 1.7, "superconducting_temperature_at_other_mu_star_K": {"0.10": 2.8, "0.16": 0.97}, "superconducting_temperature_anisotropic_K": 2.2, "superconducting_temperature_by_mcmillans_formula_K": 2.1, "superconducting_temperature_by_allen_and_dynes_formula_K": 2.1, "superconducting_gap_meV": 0.27, "gap_spread_percent": 74, "london_penetration_depth_nm": 57, "coherence_length_nm": 240, "sommerfeld_coefficient_with_phonon_enhancement_mJ_per_K2_per_mol_of_formula_units": 11, "states_of_both_spins_at_fermi_level_per_eV_per_atom": 0.63, "plasma_energy_eV": 4.3, "root_mean_square_fermi_speed_1e6_m_per_s": 0.47, "coupling_weighted_logarithmic_mean_phonon_energy_meV": 17, "coupling_weighted_root_mean_square_phonon_energy_meV": 24, "lambda_times_mean_square_phonon_energy_meV2": 300, "phonon_energy_below_which_half_of_lambda_lies_meV": 18, "highest_phonon_energy_meV": 46}, "measured": ["The measured superconducting critical temperature is 1 K, by resistivity and heat capacity, on single crystals (Berry et al., arXiv:0902.4476, 2009).", "The measured Sommerfeld coefficient is 9.2 mJ/K² per mole of formula units, from 0.5 to 1.0 K, by heat capacity, on single crystals (Berry et al., arXiv:0902.4476, 2009).", "A measured coefficient includes the enhancement of the electrons' mass by phonons and by spin fluctuations.", "Measured: Sommerfeld coefficient 1.84 mJ/(K² mol of atoms) (from 0.5 to 1.0 K, by heat capacity, on single crystals)."], "ground_state": {"method": "r²SCAN", "program": "dft", "energy_above_hull_meV_per_atom": 0, "magnetic_order": "none"}, "notes_on_the_results": {"notes": ["The density of states is averaged over much less than 0.1 eV, and a mean over that range differs from it.", "The anisotropic transition temperature is from equations that let the gap vary over the Fermi surface, and follow the density of states away from the Fermi level. At a quarter of that temperature, the middle 90% of the states at the Fermi level have gaps of 0.16 to 0.38 meV, a spread of 74% of their mean.", "With an eighth of the points on the mesh for the Fermi surface, λ comes out within 1%, and the transition within 0.1 K. The full mesh's density of states is within 3% of the converged one. The phonons' own mesh wasn't refined. At q = (0.5, 0, 0.5) in the reciprocal axes of the cell that is given, where a distortion would double the primitive cell, the phonons are merely interpolated, so an instability there could be missed."]}, "run_times": {"this_property": ["r²SCAN single point, 2 runs (5 atoms): 4 s (100 k-points) and 11 s (972 k-points) on 4 vCPUs (AMD EPYC).", "r²SCAN relaxation (5 atoms, 400 k-points, 4 steps): 11 s on 4 vCPUs (AMD EPYC).", "r²SCAN DFPT electron–phonon coupling with its ground state, Boltzmann resistivity and Eliashberg equations (5 atoms, 432 k-points, 16-point q-mesh, 8,192-point fine k- and q-mesh): 49 min on 16 vCPUs (AMD EPYC).", "Together these used 13 vCPU-hours."]}}